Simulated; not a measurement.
{"formula": "YC2", "space_group": "I4/mmm", "property": "dilute substitutional solute", "of": {"solute": "P"}, "method": {"name": "r²SCAN supercell, relaxed in a fixed cell and corrected for its strain", "program": "dft", "known_error": "In pure non-magnetic metals, plain r²SCAN missed 22 measured heats of solution by 0.13 eV on average and up to 0.5, 32 changes of volume by 0.6 Å³ and up to 3.8, with transition metals' the worst, and 18 bindings with a vacancy by 0.07 eV and up to 0.2, and all three heats at saturation were 0.3 to 0.7 eV too high; no compound was checked."}, "notes": ["One atom of P took the place of one of C or Y in a supercell of 48 atoms that repeats every 9.6 Å, and the atoms were relaxed in the fixed cell. Each of two unlike sites was calculated.", "Only the kinds of vacancy beside the solute were calculated, and the host's commonest may be another.", "The remaining notes are on the crystal's structure and ground state.", "A real form can lie above another if it is made at high pressure or temperature. DFT can also misrank two forms, as r²SCAN puts rutile above anatase, and hcp Co above bcc."], "caution": "Some of these results are doubtful; see the notes after them.", "structure": {"cell": {"a": 3.676, "c": 6.186}, "sites": [["Y", "2a", 0, 0, 0], ["C", "4e", 0, 0, 0.3955]], "relaxed_in": "r²SCAN", "starting_structure": "a measured one from the Crystallography Open Database"}, "values": {"replaces": "C", "heat_of_solution_from_its_element_eV": 0.77, "chemical_potential_of_the_replaced_atom_for_that_heat_from_its_element_eV": 0.0, "heat_of_solution_at_saturation_eV": 3.28, "change_of_volume_Å3_per_solute_atom": 9.6, "strongest_binding_with_a_neighbouring_vacancy_eV": 3.38, "that_vacancy_is_of": "C"}, "ground_state": {"method": "r²SCAN", "program": "dft", "energy_above_hull_meV_per_atom": 53, "magnetic_order": "none"}, "notes_on_the_results": {"notes": ["Its heat of solution on C is 0.77 eV, counted from black P (space group Cmce; measured enthalpies usually start from red P or else from white P, which lies higher). By these energies the host lies above a mixture of other phases, and so can't grow in equilibrium. The conditions that those would set stand in for its growth, with a chemical potential, counted from the element at 0 K, of 0.00 eV for C. The heat would be 4.54 eV on Y. At saturation the heat on C is 3.28 eV, with chemical potentials, counted from the elements at 0 K, of −2.50 eV for P and 0.00 eV for C, in equilibrium with elemental C, solid Y₄C₇ from the Materials Project and solid YP from the Materials Project. The higher the heat at saturation, the less dissolves. The host lies 53 meV per atom above its competing phases of other formulas, and is taken as level with them for the chemical potentials, which is a convention: setting them by the host and some of those phases could move a heat by many times that much.", "With the P on C, relaxing moves the nearest atom, C, by 0.04 Å outwards. The P ends 0.35 Å off the site, and as nearest neighbours has 1 C at 1.67 Å. By the cell's stress and the host's bulk modulus, each atom of P would swell the crystal by 9.6 Å³, or 69% of a mean atom's volume. For the fixed cell's strain, 0.04 eV has been taken off its energy there. For a large misfit, larger cells changed the heats by up to 0.2 eV in our three tests, and may change them by more. This state has no moments, and no run started with one on the solute.", "On Y the P would change the volume by +6.9 Å³, ends 1.09 Å off the site, and has 1 C at 1.67 Å.", "Its binding energy with a vacancy of C at 1.29 Å is 3.38 eV, so they attract. There the P, which is on C, moves 0.65 Å towards the empty site, which is 50% of the way. That is counted from the solute and the vacancy in cells of their own, with every cell corrected for its strain.", "A vacancy of C at 1.29 Å gains 3.38 eV beside the P, and alone takes only 0.47 eV in the growth for which the heat of solution is given. So by these energies the P would make its own vacancy, and dissolve more cheaply than the heat of solution says, which is for the lone atom.", "No site between the atoms was calculated. Each cell was relaxed again after the P, or a lone vacancy's neighbour, had been pushed 0.3 Å off its place, so that no symmetry could hold it. That lowered the cell's energy by 3.20 eV for the lone P on Y, and the results above are for that form. A lower form may still have been missed. Zero-point motion and the entropy of vibrations are left out.", "The remaining notes are on the crystal's structure and ground state.", "Another structure of this formula, one from OQMD in space group C2/m, lies 20 meV per atom below the crystal."]}, "run_times": {"this_property": ["Choice of a supercell: 2 s on 16 vCPUs (AMD EPYC).", "r²SCAN single point (3 atoms, 3,456 k-points): 6 s on 4 vCPUs (AMD EPYC).", "r²SCAN single point, 2 runs (3 atoms, 3,456 k-points): 8 to 9 s each on 4 vCPUs (AMD EPYC).", "r²SCAN single point, 5 runs (6×6×6 k-mesh): from 22 s to 1.9 min (both of those: 48 atoms) on 16 vCPUs (AMD EPYC), summing to 3.8 min.", "r²SCAN relaxation in a fixed cell, 12 runs (3×3×3 k-mesh): from 12 s (48 atoms, 6 steps) to 57 s (48 atoms, 13 steps) on 16 vCPUs (AMD EPYC), summing to 4.5 min.", "r²SCAN relaxation in a fixed cell (47 atoms, 3×3×3 k-mesh, 7 steps): 21 s on 16 vCPUs (AMD EPYC).", "Together these used 2.4 vCPU-hours.", "Its runs, timed or not, include those on the perfect crystal, but not any shared ones behind its elements' energies and its competing phases."]}}